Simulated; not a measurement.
{"formula": "GdAlO3", "space_group": "Imma", "property": "magnetic ground state among collinear orders", "method": {"name": "r²SCAN", "program": "dft", "known_error": "On compounds whose moments are Gd's in our tests, it told rightly whether a magnet has a net moment or is an antiferromagnet in 74 of 88, and gave a net moment to 14 of the 68 antiferromagnets. Its competing phases and elements may have used one too. Put on one zero, their energies agreed within 0.13 meV per atom in nine of ten, but about one magnetic run in fifty ended in another state."}, "notes": ["The moments are spins alone, and a site's is that within a sphere whose radius is about 0.4 of its atom's shortest bond.", "The gap in r²SCAN is typically 20 to 30% too narrow, by our tests."], "caution": "Some of these results are doubtful; see the notes after them.", "values": {"magnetic_order": "antiferromagnetic", "kind_of_order_is_decided_in_this_method": true, "net_moment_μB_per_formula_unit": 0.0, "site_moments_μB": {"Gd": [6.86, -6.86]}, "list_of_orders": [{"order": "the ground state's order (spins opposed in all of the Gd–Gd pairs at 3.65 Å, all at 3.72 Å, none at 5.24 Å, none at 5.26 Å and none at 5.29 Å)", "energy_meV_per_magnetic_atom": -2.1}, {"order": "spins opposed in all of the Gd–Gd pairs at 3.65 Å, none at 3.72 Å, none at 5.24 Å, all at 5.26 Å and none at 5.29 Å", "energy_meV_per_magnetic_atom": -1.5}, {"order": "spins opposed in half of the Gd–Gd pairs at 3.65 Å, all at 3.72 Å, all at 5.24 Å, half at 5.26 Å and all at 5.29 Å", "energy_meV_per_magnetic_atom": -1.0}, {"order": "spins opposed in half of the Gd–Gd pairs at 3.65 Å, half at 3.72 Å, all at 5.24 Å, half at 5.26 Å and none at 5.29 Å", "energy_meV_per_magnetic_atom": -1.0}, {"order": "parallel spins", "energy_meV_per_magnetic_atom": 0}]}, "structure": {"cell": {"a": 5.238, "b": 7.44, "c": 5.287}, "sites": [["Gd", "4e", 0, 0.25, 0.4908], ["Al", "4a", 0, 0, 0], ["O", "4e", 0, 0.25, 0.9221], ["O", "8g", 0.25, 0.0424, 0.25]], "relaxed_in": "r²SCAN", "starting_structure": "a guess, made by putting other elements into another crystal's structure, and relaxing or resizing it with learned potentials"}, "ground_state": {"method": "r²SCAN", "program": "dft", "energy_above_hull_meV_per_atom": 10}, "notes_on_the_results": {"notes": ["By their coarse meshes of k-points, the list's energies can be several meV off.", "The crystal lies 10 meV per atom above another structure of this formula, a measured one (COD 2014561) in space group Pnma.", "Spins are opposed in all of the Gd–Gd pairs at 3.65 Å and in all at 3.72 Å. The spins form alternating (110) layers, 2.1 Å apart. The pairs that O bridges at over 140° are Gd–O–Gd at 5.24 to 5.29 Å (160 to 180°), all parallel.", "This is the lowest state found from nine collinear starts. The list's distances and energies, per Gd, are from rougher runs with fewer k-points, on the structure relaxed from parallel spins. With the full k-points, and relaxed only where that promised a gain, this state lies 2.1 meV per Gd below parallel spins. Relaxing this order promised next to no gain, so its structure is the one to which the parallel start relaxed. The list leaves out further states, from −1.0 up."]}}